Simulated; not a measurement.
{"formula": "Cu2MnSnS4", "space_group": "I-42m", "property": "band gap", "method": {"name": "HSE06, without phonons or spin–orbit coupling, but for the values that name the coupling", "program": "dft", "known_error": "In our tests on 44 magnetic insulators of 3d metals, HSE06 missed the measured gap, mostly an edge of absorption, by 0.7 eV on average, and was usually too wide."}, "notes": ["Whether the gap is direct is judged in the zone of the magnetic cell, which is twice as large as the crystal's primitive cell and folds its bands.", "HSE06 can hold up moments and open a false gap in a compound that is really a metal, as many with one d electron or a mixed valence are.", "That is with the moments along c, and is only an estimate, since a magnet's band edges may be other states in the two methods.", "The remaining notes are on the crystal's structure and ground state.", "r²SCAN can choose the wrong magnetic order, or give one to a crystal that really has none."], "values": {"band_gap_eV": 1.34, "gap_type": "direct", "least_direct_gap_eV": 1.34, "band_gap_with_spin_orbit_eV": 1.33}, "measured": ["Measured: band gap 1.59 eV (stannite, direct)."], "structure": {"cell": {"a": 5.484, "c": 10.808}, "sites": [["Cu", "4d", 0, 0.5, 0.25], ["Mn", "2a", 0, 0, 0], ["Sn", "2b", 0, 0, 0.5], ["S", "8i", 0.2481, 0.2481, 0.1349]], "relaxed_in": "r²SCAN", "starting_structure": "a calculated one from the Materials Project"}, "ground_state": {"method": "r²SCAN", "program": "dft", "energy_above_hull_meV_per_atom": 7, "band_gap_eV": 0.51, "band_gap_with_spin_orbit_eV": 0.51, "magnetic_order": "antiferromagnetic"}, "notes_on_the_results": {"notes": ["The gap with spin–orbit coupling is HSE06's, less the 0.01 eV that the coupling takes from the gap in r²SCAN on this structure."]}, "run_times": {"this_property": ["HSE06 single point (16 atoms, 24 k-points, spin-polarised): 3.3 min on 16 vCPUs (AMD EPYC)."]}}